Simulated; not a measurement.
{"material": "amorphous SiO₂/largely crystalline HfO₂ with an oxide layer of 50% Cs and 50% Gd", "family": "dipole layers between amorphous silica and largely crystalline hafnia", "design": {"dopant": "Gd", "codopant": "Cs", "share": 50}, "added_cations_1e14_per_cm2": {"Cs": 3.63, "Gd": 3.63}, "method": "Learned potentials made this structure. NEP89 quenched the two films, and PET-MAD relaxed them, and then, with every mass set to 25 u, melted the middle of the stack at 5000 K, held it at 3200 K for 4.5 ps, cooled it to 1400 K in 9 ps and then to 100 K, and relaxed it. r²SCAN in VASP at 420 eV (PAW, Γ point, dipole correction) then relaxed it for up to 12 steps, towards 0.12 eV/Å. Atoms tagged 0 stayed where the potentials put them, and those tagged 2 moved as one body. A threshold shift is the vacuum step of a blank, which is the same stack with a layer of HfO₂, less this stack's. The learned potential is poor for open 4f shells, so it melted Y in place of Gd, and only the DFT relaxation tells the two apart. There Gd is trivalent, with its 4f electrons held in the core, so their levels are left out of the gap. Our DFT code has no PAW file of Eu, Gd or Yb with 4f in the core, so VASP calculated these cells. The undoped ones are our DFT code's.", "check_against_measurements": "This method missed its check: for six elements, differences between mean shifts were 0.32 V off, where 0.25 was allowed and predicting no change gives 0.44. That supports a large change's direction, and not its size. The other quantities are unchecked. No measured shift was compared for Cs. Measured with Gd alone, in other stacks: about −0.35 V from a cap of unknown dose, though +0.11 V without the gate's silicon overlayer (Caraveo-Frescas et al., Applied Physics Letters, 2012).", "limits": "There is no silicon channel, gate metal or fixed charge, and the layer was put at the interface by hand. The potentials have no explicit long-range electrostatics. PET-MAD's energies favour large dipoles more than r²SCAN's do, so it probably exaggerates differences between layers. The slab's free faces can set its gap. The melt's height is fixed by an assumed volume for each oxide, which the added thickness mostly repeats.", "note": "This is one small glass. Its step scatters from glass to glass by 0.6 to 1.2 V, depending on the layer, so only the mean of many is a prediction. A state's shares are of its weight inside VASP's PAW spheres, and another division would give other shares.", "zero_of_the_shifts": "The blank only adds HfO₂ to HfO₂, which should shift nothing, yet its vacuum step lies 0.26 ± 0.05 V from that of the stack with no layer, for an unknown cause. So the zero of these shifts is unsure by about that much, and those from the blank were mostly more negative than the measured ones.", "threshold_shift_of_all_cells_V": {"mean": -1.103, "standard_error": 0.09, "cells": 126, "mean_from_the_stack_with_no_layer": -0.842}, "r2SCAN": {"vacuum_step_hafnia_less_silica_eV": -2.952, "slab_gap_eV": 2.039, "highest_filled_state_shares": {"O": 0.97, "Si": 0.01, "Hf": 0.0, "Gd": 0.0, "Cs": 0.01}, "lowest_empty_state_shares": {"O": 0.14, "Si": 0.0, "Hf": 0.86, "Gd": 0.0, "Cs": 0.0}, "threshold_shift_V": 0.566, "largest_force_left_eV_per_angstrom": 0.149, "dopants": {"Cs": {"effective_coordination_number": 5.1, "oxygen_bond_angstrom": 3.102, "share_of_its_oxygens_on_Si": 0.88, "share_of_its_oxygens_on_Hf": 0.18}, "Gd": {"effective_coordination_number": 5.64, "oxygen_bond_angstrom": 2.297, "share_of_its_oxygens_on_Si": 0.42, "share_of_its_oxygens_on_Hf": 0.68}}, "Si_O_Si_bridges": 42, "oxygens_on_one_Si": 12, "O_O_bonds": 0}, "structure_from_the_learned_potentials": {"cell_angstrom": [10.5, 10.5, 30.0], "elements": "O Si Si Si O O O Si O O O Si Si O Si O Si Si Si O Si O O Si O O O Si Si O O O O O Si O O Si O O Si O O O O Si O O Si O O O O Si O Si O O O Si Si O O Si O O O O O O O O Hf O O Hf O O O O Hf O O Hf Hf O Hf O O O Hf O Hf O O O O O Hf O Hf O O O Hf O O Hf O O Hf Hf O O Hf O O O O Hf Hf O O O O Hf O Hf O O Hf O O O Hf O O O Hf O Hf O O Hf O Gd Gd Cs O Cs Gd Cs Cs O O Gd O O O O", "tags": "1110001111100100011011100101100111000101100000110010101100000111001000012121221112122112221111122121211122121111212222112211112222121122222211211111111111111111", "positions_angstrom": [[5.75, 3.302, 12.328], [5.813, 3.162, 10.75], [6.701, 7.023, 9.24], [1.159, 3.825, 6.05], [6.919, 7.622, 6.066], [6.469, 1.469, 6.287], [9.937, 4.377, 10.034], [9.375, 0.825, 11.65], [10.424, 10.357, 12.511], [7.96, 0.067, 11.192], [3.79, 8.234, 10.651], [8.874, 3.632, 6.375], [10.361, 4.846, 8.551], [5.098, 0.448, 14.19], [3.841, 4.795, 5.854], [1.033, 4.197, 7.637], [7.846, 0.888, 6.964], [6.962, 0.408, 9.937], [4.327, 9.69, 10.157], [4.77, 3.497, 5.455], [8.423, 4.889, 10.554], [10.061, 0.985, 10.178], [2.668, 9.904, 13.265], [8.081, 8.376, 6.95], [1.217, 0.791, 8.287], [8.574, 5.313, 12.082], [1.856, 8.238, 7.468], [4.295, 10.087, 12.988], [0.607, 10.454, 9.517], [8.982, 2.022, 6.669], [10.392, 9.069, 8.919], [7.302, 3.75, 10.367], [6.044, 7.117, 10.74], [9.209, 6.729, 15.461], [2.26, 1.358, 7.184], [3.602, 4.779, 7.453], [3.718, 9.927, 8.677], [10.071, 5.34, 15.517], [2.317, 4.683, 5.261], [5.982, 1.656, 10.186], [6.329, 0.999, 15.184], [7.567, 8.204, 8.509], [1.594, 2.268, 6.035], [10.159, 4.002, 5.424], [4.715, 6.122, 5.532], [6.066, 3.047, 6.338], [4.086, 6.235, 12.519], [5.927, 9.663, 9.833], [0.318, 7.854, 7.943], [0.245, 6.421, 8.717], [1.691, 10.105, 10.692], [8.157, 9.908, 6.408], [1.818, 1.789, 12.398], [4.162, 3.597, 8.395], [8.994, 2.139, 12.426], [4.73, 7.415, 11.732], [7.372, 3.883, 5.814], [3.384, 2.216, 7.996], [7.768, 0.681, 8.55], [3.17, 9.232, 7.301], [5.41, 7.195, 6.542], [4.455, 3.806, 9.983], [7.955, 6.052, 9.543], [1.563, 0.265, 12.251], [5.585, 6.609, 8.057], [2.811, 0.039, 6.408], [4.265, 0.194, 11.468], [9.612, 7.793, 6.822], [8.996, 4.578, 7.698], [4.389, 8.449, 6.61], [5.712, 3.369, 7.91], [5.085, 8.646, 12.877], [4.038, 10.404, 24.31], [4.474, 6.871, 18.852], [5.51, 10.405, 22.925], [2.929, 10.368, 20.5], [2.745, 8.661, 24.682], [8.03, 6.903, 22.731], [9.22, 1.458, 17.776], [7.013, 10.389, 19.069], [0.303, 1.811, 19.26], [8.034, 3.404, 22.732], [9.384, 8.835, 20.655], [4.038, 3.404, 24.313], [6.622, 5.157, 23.216], [4.126, 8.613, 20.769], [0.57, 5.133, 18.993], [5.505, 6.905, 22.923], [10.439, 1.654, 24.733], [10.438, 8.655, 24.735], [7.974, 10.252, 17.203], [9.785, 3.756, 19.734], [8.114, 3.215, 20.653], [6.837, 1.613, 21.11], [1.621, 5.169, 20.914], [2.785, 10.405, 22.724], [5.186, 8.653, 24.738], [1.591, 8.613, 21.002], [9.29, 3.404, 24.313], [6.678, 8.629, 17.282], [1.372, 5.158, 23.211], [1.242, 10.42, 19.093], [1.666, 3.343, 18.876], [4.235, 10.188, 18.862], [1.375, 1.656, 23.21], [0.254, 6.907, 22.92], [4.234, 5.185, 20.8], [6.625, 1.654, 23.218], [1.528, 1.723, 20.995], [9.445, 8.941, 17.806], [5.55, 8.621, 19.159], [8.189, 7.069, 20.714], [5.51, 3.405, 22.926], [7.181, 5.112, 20.965], [1.374, 8.657, 23.208], [0.259, 10.406, 22.919], [10.437, 5.156, 24.735], [5.183, 5.156, 24.739], [6.829, 8.677, 21.067], [3.053, 3.44, 20.505], [9.288, 6.905, 24.312], [8.036, 10.398, 22.732], [6.939, 6.962, 19.243], [9.366, 1.442, 20.621], [7.625, 10.496, 15.218], [8.096, 10.417, 20.728], [2.783, 3.407, 22.728], [9.293, 10.402, 24.312], [7.996, 5.157, 24.686], [7.999, 1.657, 24.687], [0.357, 8.532, 19.285], [2.743, 5.16, 24.682], [7.022, 3.266, 19.01], [4.406, 3.587, 18.881], [6.624, 8.655, 23.216], [2.778, 6.914, 22.726], [0.258, 3.407, 22.92], [2.746, 1.657, 24.681], [4.035, 6.906, 24.311], [5.187, 1.654, 24.738], [3.09, 6.87, 20.52], [9.648, 6.613, 19.42], [7.996, 8.654, 24.689], [5.732, 5.124, 19.134], [4.0, 1.624, 20.657], [5.439, 1.602, 18.992], [7.907, 3.294, 16.803], [1.274, 5.865, 11.907], [10.066, 5.042, 17.224], [3.219, 7.331, 15.325], [7.77, 3.59, 13.211], [8.216, 8.177, 13.11], [3.366, 3.461, 13.934], [6.756, 2.541, 14.932], [6.765, 5.167, 17.323], [8.172, 6.933, 17.297], [1.673, 6.964, 18.898], [6.154, 1.128, 16.856], [1.015, 5.37, 14.904], [8.988, 4.149, 15.098]]}, "structure_after_r2SCAN": {"cell_angstrom": [10.5, 10.5, 30.0], "elements": "O Si Si Si O O O Si O O O Si Si O Si O Si Si Si O Si O O Si O O O Si Si O O O O O Si O O Si O O Si O O O O Si O O Si O O O O Si O Si O O O Si Si O O Si O O O O O O O O Hf O O Hf O O O O Hf O O Hf Hf O Hf O O O Hf O Hf O O O O O Hf O Hf O O O Hf O O Hf O O Hf Hf O O Hf O O O O Hf Hf O O O O Hf O Hf O O Hf O O O Hf O O O Hf O Hf O O Hf O Gd Gd Cs O Cs Gd Cs Cs O O Gd O O O O", "tags": "1110001111100100011011100101100111000101100000110010101100000111001000012121221112122112221111122121211122121111212222112211112222121122222211211111111111111111", "positions_angstrom": [[5.564, 3.128, 12.312], [5.712, 3.082, 10.734], [6.696, 7.003, 9.232], [1.159, 3.825, 6.05], [6.919, 7.622, 6.066], [6.469, 1.469, 6.287], [9.908, 4.353, 10.029], [9.297, 0.75, 11.622], [10.276, 10.188, 12.452], [7.875, 0.046, 11.158], [3.738, 8.121, 10.56], [8.874, 3.632, 6.375], [10.361, 4.846, 8.551], [4.653, 0.253, 14.155], [3.841, 4.795, 5.854], [1.033, 4.197, 7.637], [7.846, 0.888, 6.964], [6.898, 0.37, 9.887], [4.296, 9.594, 10.13], [4.77, 3.497, 5.455], [8.385, 4.82, 10.566], [10.026, 0.973, 10.183], [2.438, 9.55, 13.152], [8.081, 8.376, 6.95], [1.217, 0.791, 8.287], [8.535, 5.199, 12.113], [1.856, 8.238, 7.468], [4.044, 9.85, 12.917], [0.573, 10.458, 9.492], [8.982, 2.022, 6.669], [10.392, 9.069, 8.919], [7.233, 3.683, 10.457], [6.002, 7.044, 10.73], [8.374, 6.349, 15.29], [2.26, 1.358, 7.184], [3.602, 4.779, 7.453], [3.718, 9.927, 8.677], [9.437, 5.121, 15.564], [2.317, 4.683, 5.261], [5.879, 1.596, 10.118], [5.869, 0.746, 15.113], [7.567, 8.204, 8.509], [1.594, 2.268, 6.035], [10.159, 4.002, 5.424], [4.715, 6.122, 5.532], [6.066, 3.047, 6.338], [3.967, 6.064, 12.395], [5.901, 9.588, 9.833], [0.318, 7.854, 7.943], [0.245, 6.421, 8.717], [1.618, 10.048, 10.672], [8.157, 9.908, 6.408], [1.724, 1.557, 12.574], [4.162, 3.597, 8.395], [8.956, 2.037, 12.459], [4.632, 7.265, 11.653], [7.372, 3.883, 5.814], [3.384, 2.216, 7.996], [7.768, 0.681, 8.55], [3.17, 9.232, 7.301], [5.41, 7.195, 6.542], [4.412, 3.803, 9.982], [7.922, 6.004, 9.575], [1.412, 0.072, 12.251], [5.585, 6.609, 8.057], [2.811, 0.039, 6.408], [4.153, 0.054, 11.457], [9.612, 7.793, 6.822], [8.996, 4.578, 7.698], [4.389, 8.449, 6.61], [5.712, 3.369, 7.91], [4.924, 8.467, 12.837], [3.096, 9.996, 24.225], [3.622, 6.469, 18.825], [4.569, 9.997, 22.84], [2.021, 9.953, 20.416], [1.804, 8.254, 24.597], [7.089, 6.495, 22.646], [8.423, 0.998, 17.807], [6.123, 9.987, 19.004], [-0.579, 1.404, 19.256], [7.092, 2.996, 22.647], [8.44, 8.472, 20.573], [3.096, 2.996, 24.228], [5.681, 4.749, 23.131], [3.204, 8.222, 20.694], [-0.303, 4.75, 18.999], [4.564, 6.498, 22.838], [9.497, 1.246, 24.648], [9.497, 8.248, 24.65], [7.177, 9.856, 17.196], [8.855, 3.333, 19.587], [7.208, 2.817, 20.579], [5.911, 1.227, 21.035], [0.715, 4.752, 20.888], [1.843, 9.997, 22.639], [4.244, 8.245, 24.653], [0.672, 8.201, 20.967], [8.348, 2.996, 24.228], [5.756, 8.298, 17.2], [0.43, 4.751, 23.126], [0.343, 9.993, 19.075], [0.771, 2.944, 18.859], [3.346, 9.766, 18.781], [0.434, 1.248, 23.124], [-0.688, 6.5, 22.835], [3.317, 4.783, 20.758], [5.684, 1.246, 23.133], [0.603, 1.309, 20.968], [8.556, 8.464, 17.791], [4.673, 8.225, 19.092], [7.271, 6.692, 20.645], [4.568, 2.998, 22.841], [6.253, 4.722, 20.888], [0.433, 8.249, 23.123], [-0.682, 9.998, 22.834], [9.495, 4.748, 24.65], [4.242, 4.748, 24.654], [5.89, 8.292, 20.995], [2.164, 3.05, 20.442], [8.346, 6.497, 24.227], [7.094, 9.99, 22.647], [6.095, 6.583, 19.128], [8.44, 1.058, 20.578], [7.071, 10.133, 15.226], [7.174, 10.039, 20.664], [1.841, 2.999, 22.644], [8.351, 9.994, 24.227], [7.055, 4.749, 24.601], [7.057, 1.249, 24.602], [-0.545, 8.091, 19.27], [1.801, 4.753, 24.597], [6.138, 2.891, 18.952], [3.514, 3.231, 18.823], [5.682, 8.247, 23.131], [1.837, 6.506, 22.641], [-0.684, 2.999, 22.835], [1.805, 1.25, 24.596], [3.093, 6.499, 24.226], [4.245, 1.246, 24.653], [2.205, 6.47, 20.468], [8.863, 6.184, 19.614], [7.055, 8.246, 24.604], [4.871, 4.731, 19.042], [3.056, 1.218, 20.537], [4.546, 1.224, 18.852], [7.285, 2.948, 16.81], [1.067, 5.978, 11.975], [9.187, 4.914, 17.271], [2.828, 7.121, 15.304], [7.592, 3.441, 13.164], [8.073, 8.069, 12.927], [3.172, 3.386, 13.88], [6.416, 2.238, 14.856], [5.866, 4.759, 17.243], [7.216, 6.567, 17.075], [0.811, 6.56, 18.881], [5.555, 0.875, 16.761], [0.437, 5.327, 15.145], [8.595, 3.749, 15.178]]}, "run_times": ["melt and quench of 2 cells with the learned potential PET-MAD, 64 runs (160 atoms): 2,176 to 5,678 s each on 4 vCPUs (AMD EPYC, Intel Xeon).", "r²SCAN relaxation in VASP, 126 runs (160 atoms): 1,190 to 7,216 s each on 16 vCPUs (AMD EPYC, Intel Xeon).", "HSE06 single point in VASP, 4 runs (160 atoms): 1,273 to 1,780 s each on 16 vCPUs (AMD EPYC, Intel Xeon)."]}